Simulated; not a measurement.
{"title": "H₂O replacing H on (*C)₃SiH, with a second H₂O as the proton's relay, on 4H-SiC(0001), with one H on each top Si atom", "sort": "exchange of an end group", "process": "chemical etching, by neutral molecules or atoms in a vacuum, with no ions, light or solvent", "equation": "(*C)₃SiH + H₂O(g) + H₂O(g) → (*C)₃Si(OH) + H₂(g) + H₂O(g)", "notation": "A star marks an atom that is bound to the rest of the solid, a dot a dangling bond, and (g) one molecule or atom in the gas.", "surface": "4H-SiC(0001), with one H on each top Si atom.", "molecules": ["H₂O, water"], "series": [{"series": "A molecule breaks one of a surface atom's bonds (the proton's relay: H₂O; the surface: 4H-SiC(0001), with one H on each top Si atom; the site: 1; the bond: to H; the atom's end groups: H; the atom's bonds to the solid: 3)", "what_changes": "the etchant", "here": "H₂O"}, {"series": "A molecule breaks one of a surface atom's bonds (the etchant: H₂O; the surface: 4H-SiC(0001), with one H on each top Si atom; the site: 1; the bond: to H; the atom's end groups: H; the atom's bonds to the solid: 3)", "what_changes": "the proton's relay", "here": "H₂O"}, {"series": "A molecule breaks one of a surface atom's bonds (the etchant: H₂O; the proton's relay: H₂O; the atom's end groups: H; the atom's bonds to the solid: 3; the kind of bond: an end group's)", "what_changes": "the surface and its site", "here": "4H-SiC(0001), with one H on each top Si atom; site 1; (*C)₃SiH; bond to H"}], "method": {"slab": "The slab was cut from the bulk crystal, with 4 bilayers and an H-capped back. The lowest bilayer and its H are held. For this record DFT relaxed all but the 36 held atoms of the slab's 120 (Si₄₈C₄₈H₂₄), in a periodic cell of 10.65 by 10.65 Å at 120° (0.98 nm²) that is 27.5 Å high. The cell's sides and the held atoms' places were set beforehand, with our DFT code, another plane-wave PAW code.", "dft": "Plane-wave PAW DFT in VASP 6.6.1, with a cutoff of 500 eV, the Γ point alone, Gaussian smearing of 0.01 eV and a dipole correction. Each gas is one molecule in a box, at the same cutoff. The PAW datasets are VASP's C_GW_new, H_GW, O_GW_new and Si, whose projectors are applied in real space on slabs. Structures were converged on r²SCAN+rVV10's own forces, to 0.03 eV/Å unless a doubt says otherwise, by our optimiser, in which a learned potential only chooses the next point. Each energy is then a single point from a fresh start, with its total moment held at a whole number. Where a closed shell on a slab had orbitals that polarise easily, or a narrow gap, a start with opposed moments was tried too, and a triplet if that won, if the gap was narrow or, in r²SCAN+rVV10, if one atom had filled and empty levels close together. A molecule with a small gap was tried at other total moments. Other methods began from r²SCAN+rVV10's moments, and on a slab kept an open shell's total. The lowest state is given, and that search can miss a lower one. The values in HSE06-D3(BJ), rev-vdW-DF2 and RPBE are such single points on r²SCAN+rVV10's structures, and not those methods' own minima or saddles. RPBE has no dispersion term, so can put a state that dispersion binds, as it does a large adsorbed molecule, far too high. Short launches in RPBE start each run, seed its spins, and print the charges of r²SCAN+rVV10's orbitals, which they then hold still. Their energies and forces, of which VASP can warn, aren't used. HSE06's exact exchange is on VASP's coarser grid (PRECFOCK = Fast), which by an estimate puts about 1% of such cases off by 0.02 to 0.05 eV, or over 10% of a small value.", "search": "Paths were searched with the potential PET-MAD (PET-MAD-S 1.6, learned from r²SCAN without spin), with D3(BJ) added. From 1 choice of reacting atoms it relaxed 179 poses with the bonds half made, tried to climb from 26 of them to saddles, and drove the bonds from 16 other starts, and found 42 paths, repeats included. 3 of the lowest paths were then tried in DFT. The record gives one that runs downhill from the gas if there is one, and otherwise the lowest, preferring those without side reactions. Each saddle has a negative curvature in DFT, and was followed down on both sides. A lower path, or another reaction altogether, may exist. Any barrier between the gas and the path's start wasn't searched for in DFT. Beside those counts, a second search from 40 new starts, with another learned potential, offered DFT one further path. The lowest product was also sought by a second search, from new starts.", "clusters": "A value “on a cluster” is the slab's in HSE06-D3(BJ), plus the named method's less HSE06-D3(BJ)'s on C3H14O2Si, which is cut from each structure around the reacting atoms, with H on its 9 cut bonds. A gas is its own cluster. Those runs are PySCF's, all-electron and scalar-relativistic (X2C), with density fitting and no counterpoise correction. The functionals are in x2c-TZVPPall with added diffuse functions, and the VV10 and rVV10 terms are evaluated on densities that were converged without them. CCSD(T) is on restricted Hartree–Fock orbitals in x2c-TZVPPall, with a frozen core, and without the empty natural orbitals that MP2 and HSE06 hardly fill. MP2 adds those orbitals and the step to x2c-QZVPPall with diffuse functions, without extrapolating. Whatever the cluster leaves out, such as most of a molecule's binding by dispersion, stays the hybrid's. As a test of the cut, the change from r²SCAN+rVV10 to HSE06-D3(BJ) in the barrier differs by 0.06 eV between cluster and slab, or 5% of that value. In six steps of deposition, ωB97M-V's values on a cluster lay a mean 0.07 eV (6%) from its values on the whole slab in our DFT code, mostly binding more, and 0.19 eV (25%) for one adsorption.", "zero_point_terms": "They are harmonic, from the vibrations of 11 atoms at and around the reacting bonds, with all the others held. DFT's are from central differences of 0.03 Å, which soften the turning of an X–H, so that a free H₂'s or HF's reads up to about 200i cm⁻¹. "}, "known_errors": ["Where 17 saddles from the same search were set against experiments, mostly for small molecules on silicon and metals, r²SCAN+rVV10's energy from the gas was off by 0.38 eV on average (70% of their mean size), and too low in 16. Against seven measured activation energies of eliminations from silanes, halodisilanes and germanes in the gas, r²SCAN+rVV10 with zero-point terms was off by 0.18 eV on average (8%), and missed our mark on the changes between like reactions (0.28 eV off, or about 100% of their mean size). On those molecules ωB97M-V (7%) and CCSD(T) (5%) met our marks. The highest step of one atom's removal didn't predict the measured activation energies of eight whole etches of Si and SiO₂, and missed our mark. Three of those, all by halogens or their atoms, had a stage for which no path to a stable product was found, and the other five were off by 0.8 eV on average (about 80%). These checks, and any counts of repeated searches, are from calculations in our DFT code, another code. The quickest 26 of 28 steps that were searched afresh in both codes had the same sort of outcome, though in one a search found only a part of the path. Their r²SCAN+rVV10 barriers and other energies differed by a mean 0.018 eV (under 2%), and by at most 0.05 eV but for two reaction energies (0.13 and 0.28 eV), whose searches probably found different products. The other 2 weren't compared.", "In a random 44 steps with a whole barrier, a harder search from another seed moved that by a mean 0.04 eV (3%), and lowered no highest saddle by over 0.05 eV, but in two it found only a barrier 0.3 or 0.5 eV (5 or 48%) higher. Of eight with a partial or stray path, it lowered one by 1.05 eV (75% of those barriers' mean). Of 11 with no barrier, it gave a saddle in one. ", "Energies are electronic ones, extrapolated to no smearing, with no zero-point, thermal or entropy terms and no spin–orbit coupling. They hold for this slab and coverage, and the slab's size wasn't varied for this case."], "reacting_bonds": {"mechanism_searched": "The reacting Si atom gains OH, and the H atom from which it parts gains H. The proton goes by way of a second H₂O, which takes it and gives up one of its own.", "site_and_mechanism": "by a relay", "bonds_to_form": ["Si85–O121", "O124–H122", "H109–H125"], "bonds_to_break": ["O121–H122", "O124–H125", "Si85–H109"]}, "outcome": "One saddle was found on the path.", "values": [{"quantity": "barrier", "definition": "The energy of the saddle less that of the path's start.", "eV": {"r²SCAN+rVV10": 1.24, "CCSD(T) on a cluster": 1.58, "HSE06-D3(BJ)": 1.34, "rev-vdW-DF2": 1.28, "RPBE": 1.85, "ωB97M-V on a cluster": 1.48}, "agreement": "The slab's 3 methods with dispersion span 0.10 eV, or 8% of r²SCAN+rVV10's value.", "zero_point_term_to_add_eV": {"r²SCAN+rVV10": -0.04}}, {"quantity": "saddle's energy from the gas", "definition": "The energy of the saddle less that of the reactants apart. It's negative where the saddle lies below the gas's level.", "eV": {"r²SCAN+rVV10": 0.77, "CCSD(T) on a cluster": 1.14, "HSE06-D3(BJ)": 0.86, "rev-vdW-DF2": 0.84, "RPBE": 1.75, "ωB97M-V on a cluster": 1.03}, "agreement": "The slab's 3 methods with dispersion agree on the sign, and span 0.09 eV, or 12% of r²SCAN+rVV10's value. RPBE, without dispersion, has the same sign as r²SCAN+rVV10.", "zero_point_term_to_add_eV": {"r²SCAN+rVV10": 0.06}}, {"quantity": "reverse barrier", "definition": "The energy of the saddle less that of the path's end.", "eV": {"r²SCAN+rVV10": 2.03, "CCSD(T) on a cluster": 2.34, "HSE06-D3(BJ)": 2.0, "rev-vdW-DF2": 2.02, "RPBE": 2.42, "ωB97M-V on a cluster": 2.24}, "agreement": "The slab's 3 methods with dispersion span 0.03 eV, or 1% of r²SCAN+rVV10's value.", "zero_point_term_to_add_eV": {"r²SCAN+rVV10": 0.1}}, {"quantity": "adsorption energy", "definition": "The energy of the path's start less that of the reactants apart. It's negative where the gas binds, before it reacts. Only places near the reacting sites were searched.", "eV": {"r²SCAN+rVV10": -0.47, "CCSD(T) on a cluster": -0.43, "HSE06-D3(BJ)": -0.47, "rev-vdW-DF2": -0.44, "RPBE": -0.1, "ωB97M-V on a cluster": -0.45}, "agreement": "The slab's 3 methods with dispersion agree on the sign, and span 0.03 eV, or 6% of r²SCAN+rVV10's value. RPBE, without dispersion, has the same sign as r²SCAN+rVV10.", "zero_point_term_to_add_eV": {"r²SCAN+rVV10": 0.11}}, {"quantity": "reaction energy", "definition": "The energy of the products apart less that of the reactants apart. It's negative where the step releases energy. The surface after was relaxed from this path's end, and may not be in its lowest form.", "eV": {"r²SCAN+rVV10": -0.97, "CCSD(T) on a cluster": -0.9, "HSE06-D3(BJ)": -0.81, "rev-vdW-DF2": -0.88, "RPBE": -0.61, "ωB97M-V on a cluster": -0.9}, "agreement": "The slab's 3 methods with dispersion agree on the sign, and span 0.16 eV, or 16% of r²SCAN+rVV10's value. RPBE, without dispersion, has the same sign as r²SCAN+rVV10.", "zero_point_term_to_add_eV": {"r²SCAN+rVV10": -0.15}}, {"quantity": "reaction energy before anything leaves", "definition": "The energy of the path's end less that of the reactants apart.", "eV": {"r²SCAN+rVV10": -1.26, "CCSD(T) on a cluster": -1.2, "HSE06-D3(BJ)": -1.14, "rev-vdW-DF2": -1.17, "RPBE": -0.67, "ωB97M-V on a cluster": -1.2}, "agreement": "The slab's 3 methods with dispersion agree on the sign, and span 0.12 eV, or 10% of r²SCAN+rVV10's value. RPBE, without dispersion, has the same sign as r²SCAN+rVV10.", "zero_point_term_to_add_eV": {"r²SCAN+rVV10": -0.04}}, {"quantity": "desorption energy of what leaves", "definition": "The energy of the products apart less that of the path's end. It includes the surface's relaxation afterwards, and no barrier to it was searched for.", "eV": {"r²SCAN+rVV10": 0.3, "CCSD(T) on a cluster": 0.3, "HSE06-D3(BJ)": 0.33, "rev-vdW-DF2": 0.29, "RPBE": 0.06, "ωB97M-V on a cluster": 0.31}, "agreement": "The slab's 3 methods with dispersion agree on the sign, and span 0.04 eV, or 13% of r²SCAN+rVV10's value. RPBE, without dispersion, has the same sign as r²SCAN+rVV10.", "zero_point_term_to_add_eV": {"r²SCAN+rVV10": -0.12}}], "rate_constants": {"about": "log₁₀ of rates in s⁻¹ over one saddle at one site, by harmonic transition-state theory. Each takes its method's energies, and r²SCAN+rVV10's quantum vibrations of the atoms that the zero-point terms cover, with those under 50 cm⁻¹ raised to that. The spread is that of the methods with dispersion. It isn't the whole error, since tunnelling, other paths, anharmonic motion and the other atoms' entropy are left out. None is given where a barrier is too low for the theory, or from a molecule that the method binds by under 3kT. They haven't been checked against measurements, and aren't rates of growth or etching.", "tables": [{"of": "From the path's start over the saddle. The molecule can desorb instead, so this doesn't rank gases by how readily they react.", "rates": [{"celsius": 25, "log10_per_second": {"r²SCAN+rVV10": -10.3, "CCSD(T) on a cluster": -16.0, "HSE06-D3(BJ)": -11.9, "rev-vdW-DF2": -11.1, "RPBE": null, "ωB97M-V on a cluster": -14.4}, "spread_in_decades": 5.7}, {"celsius": 250, "log10_per_second": {"r²SCAN+rVV10": -2.4, "CCSD(T) on a cluster": -5.6, "HSE06-D3(BJ)": -3.3, "rev-vdW-DF2": -2.8, "RPBE": null, "ωB97M-V on a cluster": -4.7}, "spread_in_decades": 3.2}, {"celsius": 600, "log10_per_second": {"r²SCAN+rVV10": 1.7, "CCSD(T) on a cluster": -0.2, "HSE06-D3(BJ)": 1.2, "rev-vdW-DF2": 1.5, "RPBE": null, "ωB97M-V on a cluster": 0.3}, "spread_in_decades": 1.9}]}, {"of": "Backwards from the path's end over the saddle. The molecule can desorb instead, so this doesn't rank gases by how readily they react.", "rates": [{"celsius": 25, "log10_per_second": {"r²SCAN+rVV10": -26.1, "CCSD(T) on a cluster": -31.3, "HSE06-D3(BJ)": -25.5, "rev-vdW-DF2": -25.8, "RPBE": null, "ωB97M-V on a cluster": -29.5}, "spread_in_decades": 5.8}, {"celsius": 250, "log10_per_second": {"r²SCAN+rVV10": -11.5, "CCSD(T) on a cluster": -14.5, "HSE06-D3(BJ)": -11.2, "rev-vdW-DF2": -11.4, "RPBE": null, "ωB97M-V on a cluster": -13.5}, "spread_in_decades": 3.3}]}]}, "notes": ["A separate search over sites and conformers found no product of this equation alone that lies more than 0.05 eV below this path's."], "states": {"about": "All of these are r²SCAN+rVV10's, unless a key names another method. An atom's number is its place in the cell, and a bonded neighbour is any atom within about 1.3 times the sum of the covalent radii, which at a saddle can be a mere contact. Energies count from the surface before the step, with any arriving gas far away. An imaginary wavenumber is from DFT's curvature along a direction that the optimiser's model gave, so its size is roughly a lower limit. Stiff vibrations are the harmonic ones above 1300 cm⁻¹, of the atoms around the reacting bonds alone. A slab's gap and edges are those of the whole thin slab at its k-points, surface states and underside included, so they aren't the material's own. Where a molecule has no bound empty level, its LUMO is a state of its box. The dipole is the whole cell's, and is positive where its positive end is on top. Bader's charges are from VASP's smooth valence density, in basins that critic2 found, and in tests lay up to 0.23 e from those of our DFT code (about 6% of Si's, and 10% of H's). ", "in_order": [{"state": "the surface before the step", "is": "a minimum", "lengths_Å": {"Si85–H109": 1.49}, "stiff_vibrations_per_cm": [2177], "bonded_neighbours_Å": {"Si85": "H109 1.49, C82 1.88, C83 1.88, C73 1.88", "H109": "Si85 1.49"}, "bader_charges_e": {"Si85": 2.73, "H109": -0.65}, "gap_eV": {"r²SCAN+rVV10": 2.84, "HSE06-D3(BJ)": 3.44}, "band_edges_from_the_vacuum_eV": {"r²SCAN+rVV10": {"highest_filled": -6.13, "lowest_empty": -3.29}, "HSE06-D3(BJ)": {"highest_filled": -6.51, "lowest_empty": -3.07}}, "dipole_e_Å": -1.04}, {"state": "the first arriving gas", "is": "a molecule of H₂O", "lengths_Å": {"O121–H122": 0.96}, "stiff_vibrations_per_cm": [1629, 3778, 3882], "bonded_neighbours_Å": {"O121": "H122 0.96, H123 0.96", "H122": "O121 0.96"}, "bader_charges_e": {"O121": -1.25, "H122": 0.62}, "homo_lumo_gap_eV": {"r²SCAN+rVV10": 7.19, "HSE06-D3(BJ)": 7.95}}, {"state": "the second arriving gas", "is": "a molecule of H₂O", "lengths_Å": {"O124–H125": 0.96}, "stiff_vibrations_per_cm": [1629, 3778, 3882], "bonded_neighbours_Å": {"O124": "H125 0.96, H126 0.96", "H125": "O124 0.96"}, "bader_charges_e": {"O124": -1.25, "H125": 0.62}, "homo_lumo_gap_eV": {"r²SCAN+rVV10": 7.19, "HSE06-D3(BJ)": 7.95}}, {"state": "the path's start", "is": "a minimum", "energy_eV": -0.47, "lengths_Å": {"Si85–O121": 4.0, "O124–H122": 1.89, "H109–H125": 2.57, "O121–H122": 0.97, "O124–H125": 0.96, "Si85–H109": 1.49}, "stiff_vibrations_per_cm": [1628, 1658, 2205, 3578, 3735, 3833, 3839], "bonded_neighbours_Å": {"Si85": "H109 1.49, C82 1.88, C83 1.88, C73 1.88", "H109": "Si85 1.49", "O121": "H123 0.96, H122 0.97", "H122": "O121 0.97", "O124": "H126 0.96, H125 0.96", "H125": "O124 0.96"}, "bader_charges_e": {"Si85": 2.72, "H109": -0.64, "O121": -1.3, "H122": 0.65, "O124": -1.26, "H125": 0.63, "sum over the atoms from the gas": -0.02}, "gap_eV": {"r²SCAN+rVV10": 2.84, "HSE06-D3(BJ)": 3.44}, "dipole_e_Å": -1.01}, {"state": "the saddle", "is": "a saddle", "energy_eV": 0.77, "lengths_Å": {"Si85–O121": 1.76, "O124–H122": 1.15, "H109–H125": 1.17, "O121–H122": 1.27, "O124–H125": 1.09, "Si85–H109": 1.77}, "angles_deg": {"H122–O121–Si85": 121, "H109–Si85–O121": 76, "O121–H122–O124": 155, "H125–O124–H122": 84, "O124–H125–H109": 151, "Si85–H109–H125": 131}, "imaginary_wavenumber_per_cm": 901, "stiff_vibrations_per_cm": [1396, 1484, 1549, 1779, 2242, 3674, 3756], "bonded_neighbours_Å": {"Si85": "O121 1.76, H109 1.77, C83 1.89, C73 1.89, C82 1.97", "H109": "Si85 1.77", "O121": "H123 0.97, Si85 1.76", "H122": "O124 1.15", "O124": "H126 0.97, H125 1.09, H122 1.15", "H125": "O124 1.09"}, "bader_charges_e": {"Si85": 2.84, "H109": -0.6, "O121": -1.44, "H122": 0.67, "O124": -1.23, "H125": 0.56}, "gap_eV": {"r²SCAN+rVV10": 2.8, "HSE06-D3(BJ)": 3.4}, "dipole_e_Å": -0.61}, {"state": "the path's end", "is": "a minimum", "energy_eV": -1.26, "lengths_Å": {"Si85–O121": 1.66, "O124–H122": 0.97, "H109–H125": 0.75, "O121–H122": 1.97, "O124–H125": 2.57, "Si85–H109": 5.75}, "stiff_vibrations_per_cm": [1635, 3680, 3798, 3850, 4340], "bonded_neighbours_Å": {"Si85": "O121 1.66, C73 1.87, C83 1.87, C82 1.87", "H109": "H125 0.75", "O121": "H123 0.96, Si85 1.66", "H122": "O124 0.97", "O124": "H126 0.96, H122 0.97", "H125": "H109 0.75"}, "bader_charges_e": {"Si85": 2.9, "H109": -0.04, "O121": -1.48, "H122": 0.64, "O124": -1.27, "H125": 0.04}, "gap_eV": {"r²SCAN+rVV10": 2.82, "HSE06-D3(BJ)": 3.42}, "dipole_e_Å": -1.19}, {"state": "the surface after the step", "is": "a minimum", "lengths_Å": {"Si85–O121": 1.65}, "stiff_vibrations_per_cm": [3823], "bonded_neighbours_Å": {"Si85": "O121 1.65, C73 1.87, C83 1.88, C82 1.88", "O121": "H123 0.96, Si85 1.65"}, "bader_charges_e": {"Si85": 2.9, "O121": -1.47}, "gap_eV": {"r²SCAN+rVV10": 2.82, "HSE06-D3(BJ)": 3.42}, "band_edges_from_the_vacuum_eV": {"r²SCAN+rVV10": {"highest_filled": -6.02, "lowest_empty": -3.2}, "HSE06-D3(BJ)": {"highest_filled": -6.41, "lowest_empty": -2.99}}, "dipole_e_Å": -0.98}, {"state": "the first leaving gas", "is": "a molecule of H₂", "lengths_Å": {"H109–H125": 0.74}, "stiff_vibrations_per_cm": [4379], "bonded_neighbours_Å": {"H109": "H125 0.74", "H125": "H109 0.74"}, "bader_charges_e": {"H109": 0.03, "H125": -0.03}, "homo_lumo_gap_eV": {"r²SCAN+rVV10": 10.86, "HSE06-D3(BJ)": 11.46}}, {"state": "the second leaving gas", "is": "a molecule of H₂O", "lengths_Å": {"O124–H122": 0.96}, "stiff_vibrations_per_cm": [1636, 3781, 3884], "bonded_neighbours_Å": {"H122": "O124 0.96", "O124": "H122 0.96, H126 0.96"}, "bader_charges_e": {"H122": 0.61, "O124": -1.23}, "homo_lumo_gap_eV": {"r²SCAN+rVV10": 7.19, "HSE06-D3(BJ)": 7.96}}]}, "structures": {"about": "Positions in Å of the reacting groups and the atoms that hold them, with the vacuum along +z. The minima and saddles are r²SCAN+rVV10's. The slab is periodic in its plane, so two bonded atoms may be printed a cell apart.", "the path's start": "C73 -0.89 4.61 14.65; C82 -3.55 3.07 14.66; C83 -3.55 6.15 14.65; Si85 -2.66 4.61 15.27; H109 -2.66 4.63 16.76; O121 -3.34 3.14 18.93; H122 -2.50 3.63 19.03; H123 -3.66 3.01 19.82; O124 -0.85 4.54 19.12; H125 -0.77 5.19 18.42; H126 -0.12 3.93 18.96", "the saddle": "C73 -0.87 4.60 14.67; C82 -3.53 3.11 14.67; C83 -3.57 6.16 14.68; Si85 -2.62 4.69 15.39; H109 -1.89 5.96 16.40; O121 -2.90 4.15 17.04; H122 -2.32 4.70 18.02; H123 -3.34 3.29 17.15; O124 -1.72 5.53 18.55; H125 -1.67 5.98 17.55; H126 -0.83 5.22 18.73", "the path's end": "C73 -0.89 4.61 14.66; C82 -3.55 3.08 14.65; C83 -3.55 6.15 14.65; Si85 -2.66 4.61 15.26; H109 -0.41 8.02 19.30; O121 -2.56 4.62 16.91; H122 -1.17 4.60 18.31; H123 -3.36 4.73 17.42; O124 -0.62 4.73 19.09; H125 -0.40 7.28 19.35; H126 -0.40 3.84 19.38"}, "notes_on_the_results": {"doubts": ["It ends on a hexagonally stacked bilayer, which is one of this polytype's two sorts of terrace."]}, "run_times": ["search for the step's paths with the learned potential PET-MAD and D3(BJ) (126 atoms): 3,824 s on 16 vCPUs (AMD EPYC).", "starts for a second search with the learned potential PET-MAD and D3(BJ) (126 atoms): 402 s on 8 vCPUs (AMD EPYC).", "searches for saddles and their ends with a learned potential, and not DFT (126 atoms): 59 s on one shared H100.", "single points on a second search's paths with the learned potential PET-MAD and D3(BJ) (126 atoms): 40 s on 4 vCPUs (AMD EPYC).", "search for the lowest product with the learned potential PET-MAD and D3(BJ), 2 runs (123 to 126 atoms): 177 to 389 s each on 16 vCPUs (Intel Xeon).", "first guesses at the step's saddles with the learned potential PET-MAD and D3(BJ) (123 atoms): 375 s on 16 vCPUs (AMD EPYC).", "relaxations with a learned potential, and not DFT (121 atoms): 21 s on one shared H100.", "checks of the proposed structures with the learned potential PET-MAD and D3(BJ) (123 atoms): 27 s on 8 vCPUs (AMD EPYC).", "single points of a molecule or a capped cluster in HSE06-D3(BJ), ωB97M-V, r²SCAN+rVV10, in a triple-zeta basis, in PySCF, 8 runs (2 to 20 atoms): 6 to 160 s each on 8 vCPUs (AMD EPYC).", "CCSD(T) of a molecule or a capped cluster in a triple-zeta basis, with MP2 in a quadruple-zeta one, in PySCF, 8 runs (2 to 20 atoms): 6 to 327 s each on 8 vCPUs (AMD EPYC)."]}